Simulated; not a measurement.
{"formula": "TlAgZnF6", "space_group": "P-31c", "property": "refractive index and optical absorption", "method": {"name": "r²SCAN by independent particles, moved to HSE06's gap, without excitons, local fields, phonons or spin–orbit coupling", "program": "dft", "known_error": "In our tests on 54 crystals with direct gaps over 1.2 eV, it missed the refractive index measured below the gap by 3% on average, while Abbe numbers were about a quarter too high, and absorption near the edge was often only half the measured."}, "notes": ["The onsets share the error of HSE06's gap. In our tests on 80 compounds of Cu or Ag, HSE06 missed the measured gap by 0.35 eV on average, and was usually too narrow.", "In our tests on five halides of Tl or Pb, HSE06's gap with the coupling was 0.4 to 1.0 eV narrower than the measured one.", "The remaining notes are on the crystal's structure and ground state.", "r²SCAN puts Cu's and Ag's filled d levels too high, so such a compound's gap is typically 1 to 2 eV too narrow, and can close."], "caution": "Some of these results are doubtful; see the notes after them.", "values": {"refractive_index_at_long_wavelengths": 1.65, "electronic_permittivity": 2.72, "refractive_index_at_589_nm": 1.71, "refractive_index_at_589_nm_by_polarisation": {"across c": 1.72, "along c": 1.68}, "birefringence_at_long_wavelengths": 0.038, "birefringence_at_589_nm": 0.038, "abbe_number": null, "onset_of_direct_absorption_at_1_per_μm_eV": 2.61, "onset_above_band_gap_eV": 0.33, "onset_of_direct_absorption_at_10_per_μm_eV": 3.52, "direct_absorption_at_589_nm_per_μm": 0, "efficiency_of_an_ideal_solar_cell_0.5_μm_thick_by_direct_absorption_percent": 9.3}, "structure": {"cell": {"a": 5.641, "c": 9.752}, "sites": [["Tl", "2c", "1/3", "2/3", 0.25], ["Ag", "2b", 0, 0, 0], ["Zn", "2d", "2/3", "1/3", 0.25], ["F", "12i", 0.0198, 0.3742, 0.6372]], "relaxed_in": "r²SCAN", "starting_structure": "a calculated one from the Alexandria database"}, "ground_state": {"method": "r²SCAN", "program": "dft", "energy_above_hull_meV_per_atom": 44, "magnetic_order": "none"}, "notes_on_the_results": {"notes": ["Every transition is moved up by 1.43 eV, which makes the least direct gap 2.28 eV, as in HSE06. That is also its band gap.", "The transition across r²SCAN's least direct gap, at Γ, is forbidden or nearly so: its Kane energy 2|p|²/m is under 0.01 eV. No transition at that point up to 3.0 eV higher has a mean Kane energy of 1 eV.", "Direct absorption that is under 1 per μm, but can still matter in a thick piece, begins at the least direct gap of 2.28 eV.", "The polarisations' onsets lie close together: their spread, from where one reaches 1 per μm to where all do, is 0.02 eV.", "Up to 9 eV, the mean ε₂, smoothed by 0.1 eV, has peaks of 1.3 at 3.8 eV, 1.3 at 6.8 eV and 2.2 at 7.9 eV.", "The mean index rises by 0.0957 from 656 to 486 nm, for an Abbe number of 7.4, which doesn't count, since the crystal absorbs at or near those wavelengths.", "Sunlight (AM1.5G) offers 9.3 mA/cm² above the band gap of 2.28 eV, of which a film 500 nm thick on a mirror, with no reflection at its front, absorbs 5.1. With only the radiative loss of a perfect absorber with that gap, a film's efficiency would be 9.3%. That is as uncertain as the absorption near the edge.", "The shift exceeds the gap that it corrects, so the strength of the absorption near the edge is uncertain. If p, d or f levels of Tl form a band edge, spin–orbit coupling mixes them, which can brighten a weak or forbidden transition, though not one that parity forbids.", "Spin–orbit coupling, which is left out, narrows the least direct gap by 0.06 eV, and may move the onsets by as much."]}, "run_times": {"this_property": ["HSE06 single point with band energies (18 atoms, 75 k-points, bands at 5 k-points): 32 s on 16 vCPUs (Intel Xeon).", "r²SCAN single point with independent-particle optics (18 atoms, 150 k-points, 75-point k-mesh for the optics, 143 bands, k·p interpolation between the k-points): 78 s on 4 vCPUs (Intel Xeon).", "r²SCAN single point with independent-particle optics (18 atoms, 150 k-points, 1 k-point for the optics, 24 empty bands): 29 s on 4 vCPUs (Intel Xeon).", "Together these used 16 vCPU-minutes."]}}